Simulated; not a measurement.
{"formula": "ZnSe", "space_group": "R3m", "property": "second-order optical susceptibility", "method": {"name": "r²SCAN perturbation theory to third order, for the electrons at low frequency with the ions held", "program": "The DFT code, with our own scripts for the figures over directions", "known_error": "In our tests on 17 crystals with gaps over 1.5 eV in r²SCAN, a main entry was typically 15% from the one measured with infrared light and at worst 3 times it, in NaNO₂, and small entries were far rougher."}, "notes": ["The response has local fields but no excitons, and keeps r²SCAN's own gap, which is about 1.9 eV on its k-mesh, though a mesh can miss the band edges.", "d is half of χ⁽²⁾, in Voigt's notation with x along a and z along c. Symmetry, and Kleinman's at low frequency, gives the entries that aren't listed, and all change sign in the inverted crystal.", "A powder's d is Kurtz and Perry's root mean square over orientations, which ignores phase matching. The largest d is a size, without its sign.", "The remaining notes are on the crystal's structure and ground state.", "The gap in r²SCAN is typically 20 to 30% too narrow, by our tests."], "values": {"powder_d_pm_per_V": 12.7, "largest_d_with_pump_and_harmonic_polarised_alike_pm_per_V": 25.1, "light_polarised_for_that_d": "along c", "d_pm_per_V": {"d33": 25.1, "d31": -10.5, "d22": 3.68}, "refractive_indices_for_light_polarised": {"across c": 2.508, "along c": 2.525}, "miller_ratio_pm_per_V": 0.084}, "measured": ["Measured on ZnSe (F-43m): refractive index 2.4 (infrared).", "Measured on ZnSe (F-43m): refractive index 2.66 (wavelength given as 500-600 nm).", "Measured on ZnSe (F-43m): refractive index 2.66 (at 588 nm).", "Measured on ZnSe (cubic, F-43m): refractive index 2.6 (single crystal, at 633 nm)."], "structure": {"cell": {"a": 4.001, "c": 49.239}, "sites": [["Zn", "3a", 0, 0, 0], ["Zn", "3a", 0, 0, 0.1334], ["Zn", "3a", 0, 0, 0.2668], ["Zn", "3a", 0, 0, 0.4001], ["Zn", "3a", 0, 0, 0.5335], ["Se", "3a", 0, 0, 0.0499], ["Se", "3a", 0, 0, 0.1833], ["Se", "3a", 0, 0, 0.3166], ["Se", "3a", 0, 0, 0.45], ["Se", "3a", 0, 0, 0.5834]], "relaxed_in": "r²SCAN", "starting_structure": "a calculated one from the Alexandria database"}, "ground_state": {"method": "r²SCAN", "program": "dft", "energy_above_hull_meV_per_atom": 0, "magnetic_order": "none"}, "notes_on_the_results": {"notes": ["Miller's ratio is the powder's d over the cube of the mean linear susceptibility. The run bounds its own numerical error at 0.01 pm/V in an entry of d."]}, "run_times": {"this_property": ["r²SCAN DFPT Raman tensors and χ⁽²⁾ with their ground state (10 atoms, 49 k-points, 392-point k-mesh for the density and further k-points of its own for the field's response): 9.8 min on 16 vCPUs (Intel Xeon)."]}}